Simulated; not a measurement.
{"defect": "C in place of Si", "place": "1.3 Å into the amorphous SiO₂ from interface 2, the C face, (000-1), of 4H-SiC under SiO₂", "stack": "SiO₂ on the polar faces of 4H-SiC", "series": ["C on the Si site of amorphous SiO₂ in a stack of SiO₂ on the polar faces of 4H-SiC, by its depth at interface 2, the C face, (000-1), of 4H-SiC under SiO₂"], "model": "The clean cell has 282 atoms and is 11.1 × 11.1 Å in the plane. It repeats 15 Å of 4H-SiC and 11 Å of amorphous SiO₂, with no vacuum. In the plane the 4H-SiC has r²SCAN's lattice constant (a = 3.078 Å). The film is one small, fully bonded network of about 2.2 g/cm³, which stands in for the glass. Interface 1 has 11 Si–O bonds to the film, with one C adatom on three Si. Interface 2 has eight C–Si and three C–O bonds to the film. The cell is one of 48 networks that were annealed by switching bonds under a model of springs, with eight H atoms on chosen sorts of site. The learned potential PET-MAD relaxed the lowest, and r²SCAN chose among eight for a low energy, a clean gap, a small field in the channel and a usual density. The cell was aged until 47 anneals and pushes with PET-MAD proposed nothing that r²SCAN put 0.01 eV lower. r²SCAN then relaxed its atoms and its period. A real interface has many local structures, and this is only one.", "method": "Plane-wave PAW DFT in our DFT code, with waves that fade out about a cutoff of 510 eV and end at 561, the one k-point (¼, ¼, ¼) and 0.01 eV of Gaussian smearing. The meta-GGA r²SCAN and the screened hybrid HSE06 each relaxed all the atoms, at a fixed lattice. The learned potential PET-MAD, which knows no charge, relaxed 48 starts near this site and proposed 16 forms. Rough neutral single points, and then the relaxed states' orbitals, suggested which charges could be stable with the Fermi level between about -1.6 and 4.7 eV on HSE06's scale below. No charge past ±4 was tried, nor past ±2 in a cell that differs from the clean one only by an O atom or an added H. r²SCAN relaxed the likeliest forms, and some that were built by rule, with the charge +4, +3, +2, +1, 0, −1 or −2. In each charge that it held, it also relaxed any new form among the lowest two that another learned potential found from those forms and 32 or more distortions. That search had two rounds, whose starts and forms are counted together, repeats included. The second had more and other distortions, and handed up to twice as many forms to r²SCAN. HSE06 relaxed the lowest of them and further starts, with the charge +2, +1, 0, −1 or −2. Each charge's lowest state was then solved again, in every functional, with a free spin and a search for lower electronic states. A charge counts only if it stays at the defect. Its periodic images are removed by this study's own solution of Komsa and Pasquarello's model, with a Gaussian charge and a fitted dipole between layers of calculated permittivity, lined up at the far atoms. As a check, HSE06 relaxed each state again in a cell of twice the area, without that search. A layer's band edges are calculated apart, in the same functional on a k-mesh, and lined up by the potential at its inner atoms. They are the bulk material's, and lack a thin layer's confinement, though a monolayer's are those of the lone sheet. A crystal's have r²SCAN's shift from spin–orbit coupling, which nothing else has, and a glass's lie in the tails of its bands. No energy has vibrations or temperature.", "known_errors": "Against 10 measured levels of dangling bonds at Si and SiC under SiO₂, HSE06 was 0.58 eV off on average (28% of the gap). That failed our check, as it did no better between like cases than predicting no change. On Si its +1/0 levels were on average 0.31 eV too low (28%), and its 0/−1 levels 0.13 eV too high (12%). On SiC those of a C adatom over a second-layer C, which may not be the measured centre, were 2.01 eV too high (62%). On the hollow site, which was tried afterwards, its +1/0 level was 0.43 eV too low (13%), and its 0/−1 level 0.92 eV too high (28%). Against 46 measured levels of main-group defects in bulk crystals, placed in the middle of such stacks' channels, HSE06 gave a value for 43, and was 0.13 eV off on average (7% of the gap). That missed our marks, but beat predicting no change between like cases. Against 24 measured levels of transition metals placed likewise, HSE06 was 0.18 eV off on average (13% of the gap). That passed our check. Against 9 measured levels in insulators, which are less surely assigned, HSE06 gave a value for 7, and was 0.54 eV off on average (8% of the insulator's calculated gap), mostly too low. That missed our marks, but beat predicting no change between like cases. Against 36 measured valence offsets at insulators, HSE06 was 0.73 eV off on average (36% of their size), mostly too low. That missed our marks, but beat predicting no change between like cases. HSE06's isotropic hyperfine couplings were a median of 22% from 9 measured ones. That missed our marks, but beat predicting no change between like cases. This stack's HSE06 barrier for holes from 4H-SiC into amorphous SiO₂, at its (0001) face, is 0.64 eV (23%) under the median of 4 laboratories' measurements, which span 1.1 eV. This stack's HSE06 barrier for electrons from the valence edge of 4H-SiC into amorphous SiO₂, at its (0001) face, is 0.72 eV (12%) under one laboratory's measurement. A 4×4 k-mesh moved r²SCAN's formation energies of seven defects by up to 0.03 eV (about 1%) in a stack on Si that is 12 Å wide, and a Si vacancy's by 0.18 eV (about 5%) in one of 11 Å. The search for forms had one round unless the method says two, and it can miss a lower one, above all in a glass. After one round, a harder search put some charge over 0.1 eV lower in r²SCAN in 18 of 70 random defects, by 0.55 eV on average (19% of those formation energies) and up to 1.3. After two, a third round did so in 8 of 50 others, by 0.47 eV on average (23% of those formation energies) and up to 1.0. A state with fewer than two unpaired electrons had our DFT code's light search for lower electronic states, and its standard one lowered none of 180 such states. In 139 defects, VASP's r²SCAN levels on the same structures differed by 0.02 eV on average (0.8% of the first layer's HSE06 gap).", "notes": ["In HSE06 these atoms have left their sites in the clean stack, by up to 2.3 Å: in charge −2, O256. The energies and levels of such a charge include that rearrangement.", "In HSE06's charge −1 and −2 one of the interface's own C–O bonds has broken (C3–O256), which takes up to two electrons. A level that breaks it may be the stack's own, and not the defect's.", "The defect may have further levels in its own layer's wider gap, since a charge whose orbital lies in the bands of 4H-SiC can't be kept on it here.", "At a level outside the gap of 4H-SiC, one of the two charges would in time give its carrier to those bands. It stays at the defect here, since this thin cell's gap is wider or its own atoms hold it."], "conventions": "Edges, levels and orbitals count from each functional's own valence edge of 4H-SiC, where that layer comes nearest to the defect. A formation energy has the Fermi level there, and exchanges atoms with graphite and Si. A solid element has its r²SCAN structure, a dense k-mesh, and no spin unless it's Cr, Mn, Fe, Co or Ni. Atoms keep their numbers in the clean stack. The near atoms' places count from the defect's centre, with z across the layers. Each is at its periodic image nearest that, so a bond may cross the cell's edge. An IAO charge is an atom's charge in our DFT code's intrinsic atomic orbitals. A distortion includes any shift of whole layers against each other, which so small a cell can exaggerate.", "the_site_in_the_clean_stack_in_HSE06": {"atoms": [{"atom": "Si214", "bonds_angstrom": ["O 1.609", "O 1.624", "O 1.641", "O 1.647"], "bond_angles_degrees": [105.2, 105.7, 107.1, 110.3, 113.4, 115.0], "iao_charge": 1.79}]}, "band_edges_eV": {"HSE06": {"4H-SiC": {"valence": 0.0, "conduction": 3.13}, "amorphous SiO₂": {"valence": -2.3, "conduction": 5.18}}, "HISS": {"4H-SiC": {"valence": 0.0, "conduction": 3.67}, "amorphous SiO₂": {"valence": -2.62, "conduction": 5.92}}, "TASK": {"4H-SiC": {"valence": 0.0, "conduction": 2.96}, "amorphous SiO₂": {"valence": -2.06, "conduction": 6.44}}, "r²SCAN": {"4H-SiC": {"valence": 0.0, "conduction": 2.6}, "amorphous SiO₂": {"valence": -1.87, "conduction": 4.5}}, "G₀W₀ from HSE06, in the bulk crystal, on HSE06's scale, with no like correction to the defect's levels": {"known_error": "G₀W₀'s edges aren't shown to be better than the hybrids'. It has no vertex terms or vibrations, its gap of Si is 1.41 eV, or 26% over the 1.12 measured at room temperature, and a start from r²SCAN made seven crystals' gaps 6 to 15% narrower.", "4H-SiC": {"valence": -0.68, "conduction": 3.01}}}, "lowest held charges as the Fermi level rises through the gap of 4H-SiC": {"HSE06": ["+2", "0", "−2"], "HISS": ["+2", "0", "−2"], "TASK": ["0", "−1", "−2"], "r²SCAN": ["0", "−1", "−2"]}, "charge_transition_levels": [{"charges": "+2/+1", "eV": {"HSE06": 0.1, "HISS": 0.36, "TASK": -0.28, "r²SCAN": -0.56}, "against 4H-SiC": {"in the gap": ["HSE06", "HISS"], "under the valence edge": ["TASK", "r²SCAN"]}, "in_HSE06": {"both_charges_can_be_the_lowest": false, "mass_weighted_distortion_angstrom_root_u": 8.8, "note": "The two charges differ in their bonds, so the distortion and any relaxation energy include that rebonding, which may have a barrier.", "from the edges of 4H-SiC, eV": {"over_valence": 0.1, "under_conduction": 3.03}, "from the edges of amorphous SiO₂, eV": {"over_valence": 2.4, "under_conduction": 5.07}, "at the fixed atoms of charge +2": {"vertical_level_eV": 1.16, "relaxation_energy_eV": 1.06}, "eV in a cell of twice the area": 0.09}}, {"charges": "+2/0", "eV": {"HSE06": 0.0, "HISS": 0.23, "TASK": -0.17, "r²SCAN": -0.35}, "against 4H-SiC": {"in the gap": ["HSE06", "HISS"], "under the valence edge": ["TASK", "r²SCAN"]}, "in_HSE06": {"both_charges_can_be_the_lowest": true, "mass_weighted_distortion_angstrom_root_u": 5.4, "note": "The two charges differ in their bonds, so the distortion and any relaxation energy include that rebonding, which may have a barrier.", "from the edges of 4H-SiC, eV": {"over_valence": 0.0, "under_conduction": 3.13}, "from the edges of amorphous SiO₂, eV": {"over_valence": 2.3, "under_conduction": 5.17}, "eV in a cell of twice the area": -0.01}}, {"charges": "+1/0", "eV": {"HSE06": -0.1, "HISS": 0.11, "TASK": -0.07, "r²SCAN": -0.15}, "against 4H-SiC": {"under the valence edge": ["HSE06", "TASK", "r²SCAN"], "in the gap": ["HISS"]}, "in_HSE06": {"both_charges_can_be_the_lowest": false, "mass_weighted_distortion_angstrom_root_u": 6.6, "note": "The two charges differ in their bonds, so the distortion and any relaxation energy include that rebonding, which may have a barrier.", "from the edges of 4H-SiC, eV": {"over_valence": -0.1, "under_conduction": 3.23}, "from the edges of amorphous SiO₂, eV": {"over_valence": 2.2, "under_conduction": 5.27}, "at the fixed atoms of charge +1": {"vertical_level_eV": 0.92, "relaxation_energy_eV": 1.02}, "eV in a cell of twice the area": -0.1}}, {"charges": "0/−1", "eV": {"HSE06": 2.64, "HISS": 2.95, "TASK": 1.54, "r²SCAN": 1.9}, "against 4H-SiC": {"in the gap": ["HSE06", "HISS", "TASK", "r²SCAN"]}, "in_HSE06": {"both_charges_can_be_the_lowest": false, "mass_weighted_distortion_angstrom_root_u": 8.6, "note": "The two charges differ in their bonds, so the distortion and any relaxation energy include that rebonding, which may have a barrier.", "from the edges of 4H-SiC, eV": {"over_valence": 2.64, "under_conduction": 0.49}, "from the edges of amorphous SiO₂, eV": {"over_valence": 4.94, "under_conduction": 2.54}, "at the fixed atoms of charge −1": {"vertical_level_eV": 0.52, "relaxation_energy_eV": 2.12}, "eV in a cell of twice the area": 2.63}}, {"charges": "0/−2", "eV": {"HSE06": 2.52, "HISS": 2.88, "TASK": 1.87, "r²SCAN": 1.96}, "against 4H-SiC": {"in the gap": ["HSE06", "HISS", "TASK", "r²SCAN"]}, "in_HSE06": {"both_charges_can_be_the_lowest": true, "mass_weighted_distortion_angstrom_root_u": 14.6, "note": "The two charges differ in their bonds, so the distortion and any relaxation energy include that rebonding, which may have a barrier.", "from the edges of 4H-SiC, eV": {"over_valence": 2.52, "under_conduction": 0.61}, "from the edges of amorphous SiO₂, eV": {"over_valence": 4.82, "under_conduction": 2.65}, "eV in a cell of twice the area": 2.45}}, {"charges": "−1/−2", "eV": {"HSE06": 2.41, "HISS": 2.82, "TASK": 2.2, "r²SCAN": 2.01}, "against 4H-SiC": {"in the gap": ["HSE06", "HISS", "TASK", "r²SCAN"]}, "in_HSE06": {"both_charges_can_be_the_lowest": false, "mass_weighted_distortion_angstrom_root_u": 10.9, "note": "The two charges differ in their bonds, so the distortion and any relaxation energy include that rebonding, which may have a barrier.", "from the edges of 4H-SiC, eV": {"over_valence": 2.41, "under_conduction": 0.73}, "from the edges of amorphous SiO₂, eV": {"over_valence": 4.7, "under_conduction": 2.77}, "at the fixed atoms of charge −1": {"vertical_level_eV": 3.39}, "at the fixed atoms of charge −2": {"vertical_level_eV": 1.66, "relaxation_energy_eV": 0.75}, "eV in a cell of twice the area": 2.26}}], "U = E(q+1) + E(q−1) − 2E(q), in eV, by q": {"+1": {"HSE06": -0.2, "HISS": -0.25, "TASK": 0.21, "r²SCAN": 0.4}, "0": {"HSE06": 2.74, "HISS": 2.83, "TASK": 1.61, "r²SCAN": 2.05}, "−1": {"HSE06": -0.23, "HISS": -0.13, "TASK": 0.66, "r²SCAN": 0.12}}, "charge_states": [{"charge": "+2", "formation_energy_eV": {"HSE06": 6.3, "HISS": 6.26, "r²SCAN": 7.27}, "in_HSE06": {"net_spin_moment_mu_B": 0, "atoms": [{"atom": "C283", "bonds_angstrom": {"O261": 1.272, "O271": 1.289, "O242": 1.297}, "bond_angles_degrees": [115.4, 119.8, 124.5], "iao_charge": 0.8}, {"atom": "C3", "bonds_angstrom": {"O256": 1.274, "Si20": 1.882, "Si18": 1.89}, "bond_angles_degrees": [117.8, 119.9, 122.2], "iao_charge": -0.08, "iao_charge_in_the_clean_stack": -0.56}, {"atom": "Si17", "bonds_angstrom": {"C13": 1.806, "C2": 1.809, "O256": 1.832, "C32": 1.872}, "bond_angles_degrees": [95.0, 95.1, 109.6, 112.0, 120.7, 123.9], "iao_charge": 1.23, "iao_charge_in_the_clean_stack": 1.08}], "new_bonds_angstrom": {"Si17–O256": 1.83, "O242–C283": 1.3, "O261–C283": 1.27, "O271–C283": 1.29}, "broken_bonds_angstrom": {"C3–Si17": 2.42}, "largest_move_of_a_host_atom_angstrom": {"within 5 Å": 0.82, "beyond": 0.25}, "localised_orbitals": [{"eV": 0.78, "spin": "both", "filling": 0.0, "share_on_the_near_atoms": 0.73, "largest_shares": {"C3": 0.5, "O256": 0.17}}, {"eV": 2.91, "spin": "both", "filling": 0.0, "share_on_the_near_atoms": 0.52, "largest_shares": {"C283": 0.21, "O261": 0.06, "O271": 0.06, "O242": 0.05}}], "included_correction_for_periodic_images_eV": 0.45, "near_atoms_angstrom": {"C283": [-0.49, -0.01, -0.29], "O261": [0.26, 0.45, -1.21], "O271": [-0.85, 0.85, 0.61], "O242": [-0.94, -1.22, -0.38], "O256": [1.5, -0.63, 1.37], "C14": [-1.21, 0.73, 2.06], "Si208": [1.54, 1.55, -1.74], "C3": [1.8, 0.36, 2.11], "Si201": [-0.91, -2.75, 0.45], "O273": [2.48, 1.81, -0.44], "Si18": [0.39, 1.42, 2.79], "C13": [-0.48, -2.28, 2.14], "H185": [0.83, 3.03, 1.03], "Si25": [-1.71, -0.99, 2.72], "O260": [1.86, -1.86, -2.15], "Si17": [1.23, -1.93, 2.63], "O231": [2.34, 0.64, -2.77], "C2": [2.58, -2.99, 2.06], "Si20": [3.6, 0.63, 2.6], "C32": [1.3, -1.63, 4.47]}}, "change of HSE06's formation energy in a cell of twice the area, eV": 0.03, "higher_forms_without_the_electronic_search": {"r²SCAN": [{"eV_higher": 0.23, "net_spin_moment_mu_B": 0, "new_bonds_angstrom": {"Si18–O271": 1.8, "O242–C283": 1.3, "O256–C283": 1.32, "O261–C283": 1.28}, "broken_bonds_angstrom": {"C14–Si18": 2.35}}, {"eV_higher": 0.28, "net_spin_moment_mu_B": 0, "new_bonds_angstrom": {"Si20–O256": 1.79, "O242–C283": 1.3, "O261–C283": 1.28, "O271–C283": 1.3}, "broken_bonds_angstrom": {"C3–Si20": 2.39}}]}}, {"charge": "+1", "formation_energy_eV": {"HSE06": 6.4, "HISS": 6.61, "r²SCAN": 6.72}, "in_HSE06": {"net_spin_moment_mu_B": 1, "atoms": [{"atom": "C283", "bonds_angstrom": {"O261": 1.276, "O271": 1.282, "O256": 1.288}, "bond_angles_degrees": [114.9, 117.1, 128.0], "iao_charge": 0.76}, {"atom": "O242", "bonds_angstrom": {"Si201": 1.603}, "iao_charge": -0.6, "iao_charge_in_the_clean_stack": -0.89}], "new_bonds_angstrom": {"O256–C283": 1.29, "O261–C283": 1.28, "O271–C283": 1.28}, "largest_move_of_a_host_atom_angstrom": {"within 5 Å": 0.52, "beyond": 0.25}, "hirshfeld_spins": {"O242": 0.68, "C13": 0.14}, "hyperfine_couplings_MHz": [{"atom": "O242", "isotope": "O-17", "isotropic": -30.2, "principal_values": [-252.4, 79.4, 82.3]}, {"atom": "C13", "isotope": "C-13", "isotropic": 44.7, "principal_values": [26.2, 26.4, 81.6]}, {"atom": "Si201", "isotope": "Si-29", "isotropic": 54.6, "principal_values": [48.8, 54.8, 60.3]}, {"atom": "Si24", "isotope": "Si-29", "isotropic": -0.8, "principal_values": [-10.4, 3.7, 4.3]}], "localised_orbitals": [{"eV": 0.34, "spin": "down", "filling": 0.0, "share_on_the_near_atoms": 0.81, "largest_shares": {"O242": 0.63, "C13": 0.15}}], "included_correction_for_periodic_images_eV": 0.12, "near_atoms_angstrom": {"C283": [0.28, 0.67, 0.11], "O271": [-0.86, 0.86, 0.67], "O256": [1.34, 0.14, 0.62], "O261": [0.37, 1.1, -1.09], "O242": [-1.28, -1.63, -0.43], "C14": [-1.17, 0.75, 2.12], "C3": [1.62, 0.05, 2.08], "C13": [-0.45, -2.27, 2.04], "Si208": [1.73, 1.79, -1.86], "Si201": [-0.96, -2.98, 0.36], "Si18": [0.46, 1.31, 2.85], "H185": [0.84, 2.96, 1.06], "O260": [1.82, -1.77, -2.14], "Si25": [-1.7, -1.01, 2.67], "Si17": [1.25, -1.74, 2.65], "O273": [2.73, 2.07, -0.65], "O231": [2.39, 0.71, -2.83]}}, "change of HSE06's formation energy in a cell of twice the area, eV": 0.02, "higher_forms_without_the_electronic_search": {"r²SCAN": [{"eV_higher": 0.35, "net_spin_moment_mu_B": 1, "new_bonds_angstrom": {"O242–C283": 1.32, "O261–C283": 1.29, "O271–C283": 1.3}}, {"eV_higher": 0.53, "net_spin_moment_mu_B": 1, "new_bonds_angstrom": {"Si18–O271": 1.8, "O242–C283": 1.36, "O256–C283": 1.21, "O261–C283": 1.33}, "broken_bonds_angstrom": {"C3–O256": 2.51, "C14–Si18": 2.38}}, {"eV_higher": 0.65, "net_spin_moment_mu_B": 1, "new_bonds_angstrom": {"C3–C283": 1.48, "Si20–O256": 1.65, "O261–C283": 1.28, "O271–C283": 1.3}, "broken_bonds_angstrom": {"C3–Si20": 2.69}}]}}, {"charge": "0", "formation_energy_eV": {"HSE06": 6.3, "HISS": 6.73, "r²SCAN": 6.57}, "in_HSE06": {"net_spin_moment_mu_B": 0, "atoms": [{"atom": "C283", "bonds_angstrom": {"O261": 1.369, "O271": 1.391, "O256": 1.418, "O242": 1.434}, "bond_angles_degrees": [104.1, 106.8, 107.8, 109.9, 110.6, 117.1], "iao_charge": 0.77}], "new_bonds_angstrom": {"O242–C283": 1.43, "O256–C283": 1.42, "O261–C283": 1.37, "O271–C283": 1.39}, "largest_move_of_a_host_atom_angstrom": {"within 5 Å": 0.35, "beyond": 0.18}, "included_correction_for_periodic_images_eV": 0.0, "near_atoms_angstrom": {"C283": [0.0, 0.0, 0.0], "O261": [0.29, 0.66, -1.16], "O271": [-0.87, 0.85, 0.67], "O256": [1.24, -0.28, 0.63], "O242": [-0.68, -1.22, -0.34], "C14": [-1.21, 0.75, 2.09], "C3": [1.58, 0.02, 2.03], "Si208": [1.56, 1.56, -1.73], "Si201": [-0.77, -2.66, 0.46], "Si18": [0.43, 1.31, 2.77], "C13": [-0.41, -2.24, 2.2], "H185": [0.82, 2.96, 1.05], "O273": [2.6, 1.92, -0.54], "Si25": [-1.69, -0.97, 2.72], "O260": [1.88, -1.85, -2.16], "Si17": [1.27, -1.7, 2.74], "O231": [2.37, 0.66, -2.8]}}, "change of HSE06's formation energy in a cell of twice the area, eV": 0.01, "higher_forms_without_the_electronic_search": {"HSE06": [{"eV_higher": 0.31, "net_spin_moment_mu_B": 0, "new_bonds_angstrom": {"O256–C283": 1.29, "O261–C283": 1.28, "O271–C283": 1.28}}], "r²SCAN": [{"eV_higher": 0.21, "net_spin_moment_mu_B": 0, "new_bonds_angstrom": {"O256–C283": 1.3, "O261–C283": 1.29, "O271–C283": 1.28}}, {"eV_higher": 0.84, "net_spin_moment_mu_B": 0, "new_bonds_angstrom": {"C3–C283": 1.65, "Si20–O256": 1.65, "O242–C283": 1.46, "O261–C283": 1.37, "O271–C283": 1.42}, "broken_bonds_angstrom": {"C3–Si20": 2.71}}, {"eV_higher": 0.91, "net_spin_moment_mu_B": 0, "new_bonds_angstrom": {"C3–C283": 1.48, "Si20–O256": 1.65, "O261–C283": 1.28, "O271–C283": 1.3}, "broken_bonds_angstrom": {"C3–Si20": 2.69}}, {"eV_higher": 1.7, "net_spin_moment_mu_B": 0, "new_bonds_angstrom": {"Si18–O271": 1.74, "O242–C283": 1.35, "O256–C283": 1.22, "O261–C283": 1.32}, "broken_bonds_angstrom": {"C3–O256": 2.45}}]}}, {"charge": "−1", "formation_energy_eV": {"HSE06": 8.94, "HISS": 9.67, "r²SCAN": 8.46}, "in_HSE06": {"net_spin_moment_mu_B": 1, "atoms": [{"atom": "C283", "bonds_angstrom": {"O256": 1.197, "O271": 1.328, "O261": 1.336}, "bond_angles_degrees": [108.6, 123.0, 128.2], "iao_charge": 0.74}, {"atom": "C3", "bonds_angstrom": {"Si20": 1.823, "Si18": 1.827, "Si17": 1.844}, "bond_angles_degrees": [114.9, 115.0, 120.2], "iao_charge": -0.83, "iao_charge_in_the_clean_stack": -0.56}, {"atom": "O256", "bonds_angstrom": {"C283": 1.197}, "iao_charge": -0.47, "iao_charge_in_the_clean_stack": -0.67}], "new_bonds_angstrom": {"O256–C283": 1.2, "O261–C283": 1.34, "O271–C283": 1.33}, "broken_bonds_angstrom": {"C3–O256": 2.46}, "largest_move_of_a_host_atom_angstrom": {"within 5 Å": 0.93, "beyond": 0.33}, "hirshfeld_spins": {"C3": 0.58}, "hyperfine_couplings_MHz": [{"atom": "C3", "isotope": "C-13", "isotropic": 112.2, "principal_values": [45.9, 46.1, 244.6]}, {"atom": "O256", "isotope": "O-17", "isotropic": -55.3, "principal_values": [-71.9, -47.1, -46.8]}, {"atom": "C35", "isotope": "C-13", "isotropic": 32.6, "principal_values": [28.0, 28.2, 41.7]}, {"atom": "Si20", "isotope": "Si-29", "isotropic": 35.5, "principal_values": [33.4, 35.1, 38.2]}], "localised_orbitals": [{"eV": 0.84, "spin": "up", "filling": 1.0, "share_on_the_near_atoms": 0.7, "largest_shares": {"O242": 0.38, "C3": 0.17}}, {"eV": 3.4, "spin": "down", "filling": 0.0, "share_on_the_near_atoms": 0.65, "largest_shares": {"C3": 0.5}}], "included_correction_for_periodic_images_eV": 0.14, "near_atoms_angstrom": {"C283": [-0.04, 0.6, -0.12], "O256": [0.71, -0.3, 0.09], "O271": [-1.06, 1.01, 0.63], "O261": [0.08, 1.43, -1.16], "C14": [-1.21, 0.74, 2.06], "O242": [-1.7, -1.76, -0.56], "C3": [1.71, 0.0, 2.32], "Si208": [1.57, 1.82, -1.78], "Si201": [-1.08, -2.86, 0.3], "Si18": [0.46, 1.25, 2.77], "C13": [-0.46, -2.31, 2.06], "H185": [0.83, 2.95, 1.07], "Si25": [-1.69, -1.03, 2.62], "O273": [2.59, 2.0, -0.55], "O260": [1.82, -1.84, -2.13], "Si17": [1.22, -1.75, 2.63], "O231": [2.22, 0.69, -2.73], "Si20": [3.44, 0.53, 2.57]}}, "change of HSE06's formation energy in a cell of twice the area, eV": -0.01, "higher_forms_without_the_electronic_search": {"HSE06": [{"eV_higher": 0.17, "net_spin_moment_mu_B": 1, "new_bonds_angstrom": {"Si204–O261": 1.86, "Si208–O256": 1.69, "O256–C283": 1.3, "O261–C283": 1.24, "O271–C283": 1.28}, "broken_bonds_angstrom": {"C3–O256": 3.73, "Si208–O261": 2.91}}], "r²SCAN": [{"eV_higher": 0.16, "net_spin_moment_mu_B": 1, "new_bonds_angstrom": {"O256–C283": 1.33, "O261–C283": 1.31, "O271–C283": 1.21}, "broken_bonds_angstrom": {"C14–O271": 2.4}}, {"eV_higher": 0.2, "net_spin_moment_mu_B": 1, "new_bonds_angstrom": {"Si204–O261": 1.87, "Si208–O256": 1.69, "O256–C283": 1.31, "O261–C283": 1.25, "O271–C283": 1.29}, "broken_bonds_angstrom": {"C3–O256": 3.73, "Si208–O261": 2.9}}, {"eV_higher": 0.4, "net_spin_moment_mu_B": 1, "new_bonds_angstrom": {"O256–C283": 1.36, "O261–C283": 1.32, "O271–C283": 1.19}, "broken_bonds_angstrom": {"C14–O271": 2.34}}, {"eV_higher": 0.59, "net_spin_moment_mu_B": 1, "new_bonds_angstrom": {"Si18–O271": 1.8, "O242–C283": 1.36, "O256–C283": 1.21, "O261–C283": 1.34}, "broken_bonds_angstrom": {"C3–O256": 2.56}}, {"eV_higher": 0.77, "net_spin_moment_mu_B": 1, "new_bonds_angstrom": {"O242–C283": 1.56, "O256–C283": 1.26, "O261–C283": 1.43, "O271–C283": 1.48}, "broken_bonds_angstrom": {"C3–O256": 2.28}}, {"eV_higher": 1.8, "net_spin_moment_mu_B": 1, "new_bonds_angstrom": {"C3–C283": 1.52, "Si20–O256": 1.64, "O261–C283": 1.35, "O271–C283": 1.37}, "broken_bonds_angstrom": {"C3–Si20": 2.66}}]}}, {"charge": "−2", "formation_energy_eV": {"HSE06": 11.35, "HISS": 12.49, "r²SCAN": 10.48}, "in_HSE06": {"net_spin_moment_mu_B": 0, "atoms": [{"atom": "C283", "bonds_angstrom": {"O261": 1.248, "O271": 1.275, "O256": 1.302}, "bond_angles_degrees": [116.2, 117.3, 126.5], "iao_charge": 0.79}, {"atom": "C3", "bonds_angstrom": {"Si20": 1.786, "Si18": 1.786, "Si17": 1.802}, "bond_angles_degrees": [110.4, 111.5, 114.6], "iao_charge": -1.2, "iao_charge_in_the_clean_stack": -0.56}, {"atom": "O256", "bonds_angstrom": {"C283": 1.302, "Si208": 1.683}, "bond_angles_degrees": [123.5], "iao_charge": -0.55, "iao_charge_in_the_clean_stack": -0.67}, {"atom": "Si208", "bonds_angstrom": {"O273": 1.596, "O243": 1.603, "O231": 1.606, "O256": 1.683}, "bond_angles_degrees": [104.9, 105.5, 108.4, 110.5, 113.5, 113.7], "iao_charge": 1.84, "iao_charge_in_the_clean_stack": 1.84}, {"atom": "O261", "bonds_angstrom": {"C283": 1.248, "Si204": 1.861}, "bond_angles_degrees": [134.1], "iao_charge": -0.53, "iao_charge_in_the_clean_stack": -0.91}], "new_bonds_angstrom": {"Si204–O261": 1.86, "Si208–O256": 1.68, "O256–C283": 1.3, "O261–C283": 1.25, "O271–C283": 1.27}, "broken_bonds_angstrom": {"C3–O256": 3.58, "Si208–O261": 2.9}, "largest_move_of_a_host_atom_angstrom": {"within 5 Å": 2.34, "beyond": 0.24}, "localised_orbitals": [{"eV": 2.0, "spin": "both", "filling": 1.0, "share_on_the_near_atoms": 0.64, "largest_shares": {"C3": 0.56}}], "included_correction_for_periodic_images_eV": 0.43, "near_atoms_angstrom": {"O271": [-0.95, 0.5, 0.63], "C283": [-0.48, 1.33, -0.22], "O256": [0.32, 0.83, -1.12], "O242": [-1.69, -1.76, -0.68], "C14": [-1.23, 0.77, 2.07], "O261": [-0.68, 2.56, -0.24], "C3": [1.69, 0.04, 2.09], "Si208": [1.61, 1.69, -1.78], "Si201": [-1.06, -2.76, 0.3], "Si18": [0.52, 1.24, 2.71], "C13": [-0.47, -2.23, 2.07], "Si17": [1.25, -1.63, 2.59], "O273": [2.61, 1.96, -0.56], "Si25": [-1.69, -0.99, 2.69], "O260": [1.82, -1.85, -2.13], "H185": [0.91, 3.04, 1.1], "O231": [2.32, 0.65, -2.78], "O243": [1.17, 3.01, -2.56], "Si204": [-2.16, 3.63, 0.12], "Si20": [3.36, 0.53, 2.53]}}, "change of HSE06's formation energy in a cell of twice the area, eV": -0.15, "higher_forms_without_the_electronic_search": {"r²SCAN": [{"eV_higher": 0.28, "net_spin_moment_mu_B": 0, "new_bonds_angstrom": {"O256–C283": 1.19, "O261–C283": 1.36, "O271–C283": 1.34}, "broken_bonds_angstrom": {"C3–O256": 2.78}}, {"eV_higher": 0.72, "net_spin_moment_mu_B": 0, "new_bonds_angstrom": {"O256–C283": 1.33, "O261–C283": 1.33, "O271–C283": 1.2}, "broken_bonds_angstrom": {"C14–O271": 2.58}}, {"eV_higher": 0.78, "net_spin_moment_mu_B": 0, "new_bonds_angstrom": {"C3–C283": 1.51, "Si18–O271": 1.79, "O256–C283": 1.2, "O261–C283": 1.37}, "broken_bonds_angstrom": {"C3–O256": 2.38}}, {"eV_higher": 1.15, "net_spin_moment_mu_B": 0, "new_bonds_angstrom": {"Si18–O271": 1.82, "O242–C283": 1.37, "O256–C283": 1.2, "O261–C283": 1.35}, "broken_bonds_angstrom": {"C3–O256": 2.67}}, {"eV_higher": 1.4, "net_spin_moment_mu_B": 0, "new_bonds_angstrom": {"Si18–O271": 1.75, "O256–C283": 1.2, "O261–C283": 1.36, "O271–C283": 1.3}, "broken_bonds_angstrom": {"C3–O256": 2.78, "C14–O271": 2.63, "Si18–C33": 2.66}}, {"eV_higher": 3.11, "net_spin_moment_mu_B": 0, "new_bonds_angstrom": {"C3–C283": 1.4, "Si20–O256": 1.77, "O261–C283": 1.33, "O271–C283": 1.32}, "broken_bonds_angstrom": {"C3–Si20": 2.55}}]}}], "to_add_to_HSE06's_formation_energies_eV": {"with C from 4H-SiC that is in equilibrium with the element Si": 0.55, "with Si from amorphous SiO₂ that is in equilibrium with the element O": -8.58}, "charges_tried_and_not_held": {"r²SCAN": {"+4": "a hole lay in the stack's own filled states, wholly or in part", "+3": "a hole lay in the stack's own filled states, wholly or in part"}}, "agreement_of_the_functionals": {"formation_energies_of_one_sign": "5 of 5"}, "run_times": ["r²SCAN relaxation in our DFT code (282 atoms): 48 s on 16 vCPUs (AMD EPYC).", "search of the defect's forms with the learned potential PET-MAD, 2 runs (282 atoms): 300 to 825 s each on 16 vCPUs (AMD EPYC).", "r²SCAN single point with a search for lower states in our DFT code (282 atoms): 100 s on 16 vCPUs (AMD EPYC).", "r²SCAN rough single points on the proposed forms in our DFT code, 5 runs (282 atoms): 29 to 125 s each on 16 vCPUs (AMD EPYC, AMD EPYC 9755).", "r²SCAN relaxation in our DFT code, 43 runs (282 atoms): 10 to 30 s each on one H100.", "relaxations with a learned potential, and not DFT, 10 runs (282 atoms): 8 to 20 s each on one shared H100.", "r²SCAN single point with a search for lower states in our DFT code, 6 runs (282 atoms): 13 to 17 s each on one H100.", "HSE06 relaxation in our DFT code (282 atoms): 221 s on 16 vCPUs (AMD EPYC).", "HSE06 single point with a search for lower states in our DFT code (282 atoms): 29 s on one H200.", "HSE06 relaxation in our DFT code, 12 runs (282 to 564 atoms): 14 to 73 s each on one H100.", "HSE06 single point with a search for lower states in our DFT code, 10 runs (282 atoms): 30 to 83 s each on one H100.", "HISS single point with a search for lower states in our DFT code, 5 runs (282 atoms): 45 to 79 s each on one H100.", "HISS single point with a search for lower states in our DFT code (282 atoms): 53 s on one H200.", "TASK single point with a search for lower states in our DFT code, 5 runs (282 atoms): 11 to 15 s each on one H100.", "TASK single point with a search for lower states in our DFT code (282 atoms): 84 s on 16 vCPUs (AMD EPYC).", "HSE06 relaxation in our DFT code (564 atoms): 32 s on one H200."]}